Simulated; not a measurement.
{"formula": "BaCaGaGeN", "space_group": "P2_1/m", "property": "Bader charges", "method": {"name": "r²SCAN, with Bader's analysis of the density", "program": "our DFT code", "known_error": "In our tests on over 100 crystals, our DFT code's and VASP's mean charges of an element differed by 0.01 e in the median, and by about 0.3 e at most, in perchlorates, where our DFT code's match a calculation with all the electrons."}, "notes": ["A Bader charge is not an oxidation state: in a salt it's usually smaller, and in an alloy it also counts how the atoms share the space.", "Our own script averages the atoms' charges, and gives any maximum of the density on a bond between two like atoms of a non-metal or metalloid to those atoms.", "Electrons between the atoms, as in an electride, count as an atom's unless the density has a maximum there."], "caution": "The crystal's structure or ground state is in some doubt; see the notes after the results.", "values": {"mean_charges_e": {"Ba": 1.3, "Ca": 1.45, "Ga": 0.33, "Ge": -1.31, "N": -1.77}, "mean_basin_volumes_Å3": {"Ba": 27.0, "Ca": 15.0, "Ga": 18.7, "Ge": 36.3, "N": 19.1}}, "structure": {"cell": {"a": 6.963, "b": 4.037, "c": 8.703, "beta": 108.2}, "sites": [["Ba", "2e", 0.2128, 0.25, 0.4625], ["Ca", "2e", 0.1743, 0.25, 0.8783], ["Ga", "2e", 0.5385, 0.25, 0.2136], ["Ge", "2e", 0.6725, 0.25, 0.8224], ["N", "2e", 0.8237, 0.25, 0.3041]], "relaxed_in": "r²SCAN", "starting_structure": "a calculated one from the Open Quantum Materials Database"}, "ground_state": {"method": "r²SCAN", "program": "our DFT code", "energy_above_hull_meV_per_atom": 61, "magnetic_order": "none"}, "notes_on_the_results": {"notes": ["The remaining notes are on the crystal's structure and ground state.", "The ground state's bands, in r²SCAN, touch or overlap only slightly, and that functional can close a real gap."]}, "run_times": {"this_property": ["Our DFT code, r²SCAN single point with Bader charges (10 atoms, 360 k-points): 16 s on 16 vCPUs (AMD EPYC)."]}}